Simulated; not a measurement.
{"fragment": "N2", "formula": "N2", "covered_by": "(MeCp)*, 3 in the cell, or 1.9 a nm²", "abbreviations": {"MeCp": "methylcyclopentadienyl, C6H7"}, "face": "Ru(0001)", "about": "Part of a network of reactions for the thermal atomic layer deposition of Ru on itself. The slab was cut from the crystal at rev-vdW-DF2's lattice (a = 2.711, c = 4.276 Å), and is 6.4 Å thick, with its lowest 50% of atoms held. In rev-vdW-DF2's tests of this slab with Cl, CO and an adatom, a finer k-mesh than the energies' moved an energy of adsorption by up to 0.01 eV (0.5%), a wider cell (where the site was the same) by 0.01 eV (0.6%), and more held layers by 0.07 eV (3.3%), where the percentages are of those energies' mean size.", "method": "Plane-wave PAW DFT in our DFT code. rev-vdW-DF2 made the structures and vibrations, from starts that learned potentials proposed, and r²SCAN+rVV10, optB88-vdW and RPBE are single points on those structures. optB88-vdW is close kin to rev-vdW-DF2, so their agreement shows little. RPBE has no dispersion, so it binds large fragments too weakly, to the slab and to each other. A star marks what is adsorbed. Energies are electronic, with no zero-point energy unless they say so. PET-MAD ran with D3 dispersion. The slab is Ru100, with its lowest 50 atoms held, in a cell of 1.59 nm² by 22.5 Å, with a dipole correction. Its k-mesh is 2×2 shifted for structures and 3×3 shifted for energies, which are extrapolated from a Gaussian smearing of 0.2 eV. Each energy had a search for lower electronic states. rev-vdW-DF2's also tested for a magnet, and the other methods have spin only where it found one. In a bond or a structure the slab's atoms are marked (s) and the layer's (l), and z is from the slab's highest atom under the layer alone. Atoms count as bonded within 1.22 times the sum of their covalent radii plus 0.1 Å, and hollows of different stacking aren't told apart. Wavenumbers are with the slab held still, so by the reduced mass the stretch of a bond to one of its atoms is too low, by up to about half where that atom is much the lighter. The layer is held still too, so the stretch of a heavy atom's bond to one of its light atoms can be several times too low. The layer's copies are spectators, and whatever the equation names is added to them. Every structure has that same count, which stay whole on the slab but are arranged anew, and its energy is taken against the layer alone, as its own search arranged it, which needn't be the lowest way. What is added can squeeze the spectators into the rest of a small cell, which can cost more than on a wide face at this coverage. Only a metal atom that is added, bare or in a complex, may bond to spectators, and not if one of its ligands is their like. Any other bond to one counts as another species, and so as another step. Whether such a layer would form, or last at a process's temperature, isn't tested here.", "the_layer_alone_in_rev-vdW-DF2": {"copies_by_their_bonds": {"C to 1 Ru (×5)": 2, "C to 1 Ru (×4); C to 2 Ru": 1}}, "known_errors": ["Against 9 binding energies of H, O and small molecules on Ru, Rh and Ir, derived from measurements, the mean absolute error was 0.33 eV (29% of the mean size) in rev-vdW-DF2, 0.49 (43%) in r²SCAN+rVV10, 0.33 (29%) in optB88-vdW and 0.29 (25%) in RPBE. In rev-vdW-DF2, all of them were too strong. RPBE's error is mostly that of NH₃ and two alkanes, which it binds too weakly or not at all. In rev-vdW-DF2, 7 differences between them of over 0.2 eV (0.61 on average) were 25% off, and 100% had the right sign. So rev-vdW-DF2 missed our pass mark (0.2 eV and 25%, with differences under 50% off and 85% right in sign). Trends between faces are barely tested. No measured case had a halogen, a precursor or a large ligand, or was on Mo or a compound.", "That check is of clean faces. Among spectators only two values were checked, water's binding among O on Ru and CO's barrier to burning among O on Rh (with 0.44 of a layer, against the measured 0.5), and the mean absolute error was 0.18 eV (20% of the mean size) in rev-vdW-DF2, 0.33 (37%) in r²SCAN+rVV10, 0.18 (21%) in optB88-vdW and 0.27 (30%) in RPBE. These are too few for a pass.", "A lower arrangement may exist. A fragment that is no step's reactant has seldom had such a start.", "Of 161 random states and tops on covered faces, a search twice as long from another seed found one lower by over 0.1 eV for 29 (18%), by 1.12 eV at most, and only a higher one for 25. It found one for 1 of the 2 that had none.", "In 14 random cases with no spin in the narrower cells, VASP's r²SCAN+rVV10 gave the saddles' heights over their two ends within 0.008 eV of this program's on average (1.0% of their mean size), and 0.04 eV at worst."], "search": "The learned potential PET-MAD relaxed 73 starts, and then 32 changes to the lowest. Another learned potential relaxed the lowest again. DFT relaxed 4 of the proposed structures.", "reaction": "N2(g) → N2*", "its_energy_eV": {"covered": {"rev-vdW-DF2": -0.83, "r²SCAN+rVV10": -0.92, "optB88-vdW": -0.83, "RPBE": -0.22, "range": "0.70 eV, 100% of their mean size (0.09 eV without RPBE)", "signs": "agree"}, "clean": {"rev-vdW-DF2": -0.74, "r²SCAN+rVV10": -0.84, "optB88-vdW": -0.73, "RPBE": -0.31}}, "rise_from_the_clean_face_eV": {"rev-vdW-DF2": -0.09, "r²SCAN+rVV10": -0.08, "optB88-vdW": -0.1, "RPBE": 0.09, "range": "0.19 eV, of values near zero (0.02 eV without RPBE)", "signs": "differ, but only by RPBE's"}, "in_rev-vdW-DF2": {"bonded": "N to 1 Ru", "bonded_on_the_clean_face": "N to 1 Ru", "bonds_to_the_slab_Å": {"N2–Ru(s)": [1.94]}, "own_bonds_Å": {"N1–N2": 1.13}, "bader_charge_e": -0.34, "bader_charges_e": {"N1": -0.05, "N2": -0.3}, "work_function_eV": {"the_layer_alone": 3.84, "with_it": 3.99}, "wavenumbers_cm-1": "83 101 362 374 378 2053", "to_the_nearest_spectators_Å": ["N2–H(l) 2.47", "N2–C(l) 3.34", "N1–H(l) 3.96"], "structure_Å": "N1 0.00 0.00 3.05; N2 0.01 -0.08 1.92; Ru(s) -0.04 -0.20 -0.01; H(l) -1.11 -2.18 2.58; C(l) -3.33 -0.19 2.02; H(l) -0.87 3.82 2.52"}, "notes": ["Some of the clean face's values are from a cell of another width."], "run_times": ["a search for a fragment's layers with the learned potential PET-MAD (217 atoms): 6,153 s on 16 vCPUs (AMD EPYC).", "anneals by molecular dynamics, and relaxations with a learned potential, and not DFT (139 atoms): 61 s on one shared H100.", "relaxations with a learned potential, and not DFT, 2 runs (139 to 141 atoms): 2 s each on one shared H100.", "rev-vdW-DF2 relaxation of a slab in our DFT code, 8 runs (139 to 141 atoms): 227 to 867 s each on 16 vCPUs (AMD EPYC, Intel Xeon).", "rev-vdW-DF2 single point on a slab in our DFT code, with a search for lower electronic states, 4 runs (139 to 141 atoms): 71 to 1,580 s each on 16 vCPUs (AMD EPYC, Intel Xeon).", "a search for a fragment's poses with the learned potential PET-MAD (102 atoms): 145 s on 16 vCPUs (Intel Xeon).", "a search for a fragment's poses among spectators with the learned potential PET-MAD (141 atoms): 451 s on 16 vCPUs (Intel Xeon).", "r²SCAN+rVV10 single point on a slab in our DFT code, with a search for lower electronic states, 2 runs (139 to 141 atoms): 377 to 503 s each on 16 vCPUs (AMD EPYC, Intel Xeon).", "optB88-vdW single point on a slab in our DFT code, with a search for lower electronic states, 2 runs (139 to 141 atoms): 137 to 207 s each on 16 vCPUs (Intel Xeon).", "RPBE single point on a slab in our DFT code, with a search for lower electronic states, 2 runs (139 to 141 atoms): 64 to 108 s each on 16 vCPUs (AMD EPYC, Intel Xeon).", "rev-vdW-DF2 force constants of an adsorbate by finite differences in our DFT code (141 atoms): 603 s on 16 vCPUs (Intel Xeon)."]}